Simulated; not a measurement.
{"material": "amorphous SiO₂/largely crystalline HfO₂ with an oxide layer of 50% Ra and 50% Th", "family": "dipole layers between amorphous silica and largely crystalline hafnia", "design": {"dopant": "Ra", "codopant": "Th", "share": 50}, "added_cations_1e14_per_cm2": {"Ra": 3.63, "Th": 3.63}, "method": "Learned potentials made this structure. NEP89 quenched the two films, and PET-MAD relaxed them, and then, with every mass set to 25 u, melted the middle of the stack at 5000 K, held it at 3200 K for 4.5 ps, cooled it to 1400 K in 9 ps and then to 100 K, and relaxed it. r²SCAN at 500 eV (PAW, Γ point, dipole correction) then relaxed it for up to 12 steps, towards 0.12 eV/Å. Atoms tagged 0 stayed where the potentials put them, and those tagged 2 moved as one body. The undoped stacks' and crystalline oxides' values were calculated beforehand in the DFT code, with the same PAW files. A threshold shift is the vacuum step of a blank, which is the same stack with a layer of HfO₂, less this stack's.", "check_against_measurements": "This method missed its check: for six elements, differences between mean shifts were 0.32 V off, where 0.25 was allowed and predicting no change gives 0.44. That supports a large change's direction, and not its size. The other quantities are unchecked. No measured shift was compared for Ra. No measured shift was compared for Th.", "limits": "There is no silicon channel, gate metal or fixed charge, and the layer was put at the interface by hand. The potentials have no explicit long-range electrostatics. PET-MAD's energies favour large dipoles more than r²SCAN's do, so it probably exaggerates differences between layers. The slab's free faces can set its gap. The melt's height is fixed by an assumed volume for each oxide, which the added thickness mostly repeats.", "note": "This is one small glass. Its step scatters from glass to glass by 0.6 to 1.2 V, depending on the layer, so only the mean of many is a prediction. A state's shares are as the DFT code divides it among the atoms, and another division would give other shares.", "zero_of_the_shifts": "The blank only adds HfO₂ to HfO₂, which should shift nothing, yet its vacuum step lies 0.26 ± 0.05 V from that of the stack with no layer, for an unknown cause. So the zero of these shifts is unsure by about that much, and those from the blank were mostly more negative than the measured ones.", "threshold_shift_of_all_cells_V": {"mean": -0.759, "standard_error": 0.076, "cells": 128, "mean_from_the_stack_with_no_layer": -0.494}, "r2SCAN": {"vacuum_step_hafnia_less_silica_eV": -1.722, "slab_gap_eV": 3.517, "highest_filled_state_shares": {"Si": 0.05, "O": 0.95, "Hf": 0.0, "Th": 0.0, "Ra": 0.0}, "lowest_empty_state_shares": {"Si": 0.0, "O": 0.46, "Hf": 0.45, "Th": 0.06, "Ra": 0.03}, "threshold_shift_V": 0.455, "largest_force_left_eV_per_angstrom": 0.332, "dopants": {"Ra": {"effective_coordination_number": 6.75, "oxygen_bond_angstrom": 2.864, "share_of_its_oxygens_on_Si": 0.17, "share_of_its_oxygens_on_Hf": 0.78}, "Th": {"effective_coordination_number": 4.95, "oxygen_bond_angstrom": 2.291, "share_of_its_oxygens_on_Si": 0.56, "share_of_its_oxygens_on_Hf": 0.33}}, "Si_O_Si_bridges": 43, "oxygens_on_one_Si": 11, "O_O_bonds": 0}, "structure_from_the_learned_potentials": {"cell_angstrom": [10.5, 10.5, 30.0], "elements": "Si O Si O O O O O O Si O O Si O O O Si O O O Si O O O Si O O O O O Si O Si Si Si Si Si Si O O O O O Si Si O O O Si O O Si O Si Si O O Si O Si O O O O Si O O O O O Si O O O O Hf O O O O Hf O O Hf O Hf Hf O O O O O Hf O Hf O Hf O Hf Hf Hf O Hf O Hf O Hf O Hf O O Hf O O Hf O Hf O O O O O O Hf Hf Hf Hf O O O O Hf O O O O O O O O O Hf O O O O Th Th Ra O Ra O O O Ra Th O O Th O O O Ra O", "tags": "11010110011110111000000011111010111100011100100100101001100110111001000112222112122212121111211211121212221122211211221112111221122222221111221211111111111111111111", "positions_angstrom": [[8.98, 2.661, 11.249], [10.176, 1.74, 10.758], [9.562, 9.841, 6.513], [10.204, 6.438, 10.534], [8.583, 8.67, 5.905], [8.86, 4.269, 10.954], [2.136, 0.548, 9.798], [3.155, 3.699, 8.068], [9.185, 4.072, 5.808], [5.11, 2.597, 11.189], [3.912, 9.147, 10.222], [2.396, 5.232, 12.476], [7.678, 8.237, 9.72], [2.905, 9.26, 7.801], [4.872, 6.104, 12.178], [5.738, 3.336, 9.875], [2.548, 9.55, 9.388], [1.441, 1.63, 7.504], [7.373, 2.01, 5.988], [2.531, 6.176, 7.518], [7.741, 3.559, 6.439], [5.068, 5.57, 7.798], [2.299, 7.861, 5.578], [6.284, 1.317, 8.259], [5.183, 9.875, 10.881], [1.538, 2.919, 9.821], [7.593, 6.822, 10.613], [5.891, 2.531, 12.583], [4.952, 1.0, 10.793], [8.574, 0.166, 7.53], [0.666, 9.67, 12.967], [7.752, 3.458, 8.095], [3.722, 5.233, 11.455], [6.912, 2.539, 9.121], [9.048, 9.27, 14.942], [2.064, 3.708, 13.184], [7.122, 0.737, 7.003], [2.515, 6.272, 5.901], [0.587, 4.054, 7.524], [0.308, 8.249, 12.175], [9.726, 10.079, 13.664], [3.468, 5.679, 9.924], [2.121, 0.061, 5.6], [1.067, 1.28, 5.935], [8.846, 5.862, 11.253], [4.037, 5.784, 5.424], [10.129, 0.573, 5.601], [1.367, 8.48, 9.78], [3.575, 5.255, 8.352], [0.416, 9.106, 7.025], [7.486, 9.236, 14.403], [7.108, 8.424, 6.604], [8.762, 6.21, 12.836], [5.492, 5.781, 6.238], [1.964, 9.177, 6.475], [9.194, 8.781, 10.026], [6.59, 9.347, 10.199], [1.657, 3.068, 8.24], [7.347, 8.009, 8.164], [1.313, 1.592, 10.879], [1.774, 2.482, 12.231], [6.373, 9.893, 6.445], [3.242, 3.369, 14.294], [5.561, 9.555, 12.436], [0.052, 8.028, 10.556], [0.985, 2.749, 5.226], [1.237, 5.369, 5.352], [7.763, 1.949, 10.377], [6.233, 7.219, 5.972], [6.572, 4.59, 5.912], [0.334, 4.105, 5.923], [1.238, 0.2, 11.961], [0.53, 1.64, 21.169], [2.314, 8.162, 22.954], [0.551, 3.229, 24.769], [4.063, 7.049, 23.24], [5.808, 5.642, 22.755], [2.509, 1.806, 18.986], [7.446, 7.684, 17.324], [7.567, 0.422, 24.705], [5.675, 0.281, 20.681], [4.059, 3.233, 24.767], [0.557, 0.42, 24.711], [4.056, 1.798, 23.242], [0.724, 4.606, 19.816], [0.563, 7.046, 23.247], [9.529, 5.457, 20.598], [7.554, 3.232, 24.765], [8.562, 3.778, 20.487], [8.77, 9.104, 19.824], [8.678, 2.315, 12.795], [3.712, 4.432, 20.177], [9.305, 4.381, 24.342], [6.075, 1.36, 15.006], [5.566, 5.46, 20.656], [2.301, 0.385, 22.757], [9.518, 0.325, 20.543], [2.499, 6.949, 19.004], [7.659, 2.686, 19.19], [2.304, 4.381, 24.342], [2.208, 0.634, 20.585], [5.806, 2.913, 22.947], [4.107, 8.136, 19.308], [4.055, 5.672, 24.708], [0.552, 1.795, 23.24], [4.069, 8.481, 24.768], [7.513, 7.699, 19.309], [0.821, 9.928, 19.906], [5.808, 4.382, 24.336], [7.562, 8.481, 24.766], [5.813, 8.165, 22.945], [4.256, 2.049, 15.362], [0.522, 6.833, 21.164], [9.306, 5.641, 22.761], [2.163, 5.76, 20.562], [3.755, 9.742, 20.455], [9.316, 9.634, 24.338], [9.316, 8.163, 22.953], [4.179, 1.703, 21.054], [4.271, 3.03, 17.097], [6.025, 3.931, 19.468], [0.567, 8.478, 24.774], [8.16, 3.622, 17.494], [4.26, 2.765, 19.141], [3.184, 8.881, 15.444], [7.558, 1.797, 23.236], [5.815, 9.631, 24.337], [7.46, 6.509, 21.014], [5.846, 1.405, 18.978], [5.81, 0.389, 22.755], [7.554, 5.674, 24.714], [7.562, 7.048, 23.241], [4.059, 0.422, 24.71], [2.304, 2.909, 22.957], [9.311, 0.388, 22.75], [2.299, 5.637, 22.759], [10.334, 5.437, 16.131], [3.294, 0.42, 15.668], [4.068, 6.861, 21.123], [6.044, 9.139, 19.587], [0.557, 5.67, 24.719], [2.314, 9.631, 24.342], [7.525, 1.218, 21.01], [9.305, 2.916, 22.948], [3.872, 8.692, 17.399], [9.519, 7.726, 15.15], [8.26, 5.712, 16.539], [6.373, 7.276, 13.304], [6.642, 10.172, 16.938], [0.785, 4.179, 14.049], [0.346, 8.381, 17.865], [2.176, 7.099, 15.666], [9.229, 10.084, 16.3], [4.76, 8.023, 14.743], [0.449, 2.969, 17.505], [7.151, 0.825, 13.103], [9.172, 1.342, 18.873], [1.618, 9.115, 14.142], [0.587, 6.377, 14.141], [5.571, 6.644, 19.025], [3.908, 3.617, 11.47], [6.591, 5.884, 15.013], [4.294, 5.778, 16.461], [9.047, 6.325, 18.843]]}, "structure_after_r2SCAN": {"cell_angstrom": [10.5, 10.5, 30.0], "elements": "Si O Si O O O O O O Si O O Si O O O Si O O O Si O O O Si O O O O O Si O Si Si Si Si Si Si O O O O O Si Si O O O Si O O Si O Si Si O O Si O Si O O O O Si O O O O O Si O O O O Hf O O O O Hf O O Hf O Hf Hf O O O O O Hf O Hf O Hf O Hf Hf Hf O Hf O Hf O Hf O Hf O O Hf O O Hf O Hf O O O O O O Hf Hf Hf Hf O O O O Hf O O O O O O O O O Hf O O O O Th Th Ra O Ra O O O Ra Th O O Th O O O Ra O", "tags": "11010110011110111000000011111010111100011100100100101001100110111001000112222112122212121111211211121212221122211211221112111221122222221111221211111111111111111111", "positions_angstrom": [[8.825, 2.717, 11.232], [10.095, 2.042, 10.599], [9.562, 9.841, 6.513], [10.037, 6.429, 10.637], [8.583, 8.67, 5.905], [8.567, 4.309, 10.913], [2.032, 0.466, 9.815], [3.155, 3.699, 8.068], [9.185, 4.072, 5.808], [5.0, 2.555, 11.112], [3.836, 9.099, 10.237], [2.133, 5.042, 12.366], [7.597, 8.29, 9.716], [2.905, 9.26, 7.801], [4.589, 6.058, 12.203], [5.682, 3.348, 9.85], [2.473, 9.483, 9.396], [1.441, 1.63, 7.504], [7.373, 2.01, 5.988], [2.531, 6.176, 7.518], [7.741, 3.559, 6.439], [5.068, 5.57, 7.798], [2.299, 7.861, 5.578], [6.284, 1.317, 8.259], [5.096, 9.907, 10.829], [1.61, 2.878, 9.815], [7.41, 6.862, 10.548], [5.744, 2.41, 12.526], [4.791, 0.998, 10.64], [8.574, 0.166, 7.53], [0.354, 9.736, 12.936], [7.752, 3.458, 8.095], [3.509, 5.151, 11.425], [6.869, 2.554, 9.112], [8.778, 9.211, 14.904], [1.962, 3.528, 13.138], [7.122, 0.737, 7.003], [2.515, 6.272, 5.901], [0.587, 4.054, 7.524], [0.211, 8.204, 12.269], [9.344, 10.034, 13.562], [3.372, 5.673, 9.906], [2.121, 0.061, 5.6], [1.067, 1.28, 5.935], [8.593, 5.89, 11.206], [4.037, 5.784, 5.424], [10.129, 0.573, 5.601], [1.295, 8.393, 9.813], [3.575, 5.255, 8.352], [0.416, 9.106, 7.025], [7.198, 9.12, 14.439], [7.108, 8.424, 6.604], [8.414, 6.17, 12.798], [5.492, 5.781, 6.238], [1.964, 9.177, 6.475], [9.116, 8.782, 10.095], [6.508, 9.404, 10.138], [1.657, 3.068, 8.24], [7.347, 8.009, 8.164], [1.169, 1.56, 10.809], [1.764, 2.227, 12.238], [6.373, 9.893, 6.445], [3.227, 3.302, 14.176], [5.476, 9.624, 12.389], [-0.03, 8.013, 10.631], [0.985, 2.749, 5.226], [1.237, 5.369, 5.352], [7.657, 1.92, 10.385], [6.233, 7.219, 5.972], [6.572, 4.59, 5.912], [0.334, 4.105, 5.923], [0.624, 0.154, 11.705], [-0.116, 1.189, 21.069], [1.647, 7.698, 22.836], [-0.116, 2.765, 24.651], [3.396, 6.585, 23.122], [5.142, 5.178, 22.637], [1.88, 1.424, 18.786], [7.06, 7.372, 17.246], [6.9, -0.042, 24.588], [4.996, -0.123, 20.539], [3.392, 2.769, 24.649], [-0.109, -0.044, 24.594], [3.39, 1.334, 23.124], [0.086, 4.134, 19.778], [-0.104, 6.582, 23.129], [8.907, 4.954, 20.497], [6.888, 2.768, 24.647], [7.835, 3.341, 20.499], [8.184, 8.624, 19.814], [8.6, 2.352, 12.784], [3.078, 4.012, 20.118], [8.639, 3.918, 24.224], [6.051, 1.452, 15.096], [4.926, 5.072, 20.524], [1.635, -0.079, 22.639], [8.888, -0.125, 20.412], [1.899, 6.479, 18.841], [7.013, 2.261, 19.144], [1.638, 3.917, 24.224], [1.555, 0.263, 20.392], [5.14, 2.449, 22.829], [3.483, 7.721, 19.162], [3.389, 5.209, 24.59], [-0.114, 1.331, 23.122], [3.403, 8.017, 24.651], [6.902, 7.302, 19.226], [0.18, 9.597, 19.637], [5.141, 3.919, 24.218], [6.896, 8.018, 24.649], [5.147, 7.701, 22.827], [4.165, 1.973, 15.307], [-0.125, 6.393, 21.05], [8.639, 5.178, 22.643], [1.513, 5.324, 20.43], [3.086, 9.329, 20.29], [8.649, 9.17, 24.22], [8.65, 7.699, 22.836], [3.502, 1.285, 20.934], [3.824, 2.888, 17.029], [5.394, 3.516, 19.411], [-0.099, 8.014, 24.656], [7.588, 3.148, 17.447], [3.617, 2.407, 18.996], [2.784, 8.798, 15.332], [6.892, 1.334, 23.118], [5.149, 9.167, 24.219], [6.778, 6.118, 20.936], [5.178, 1.01, 18.852], [5.144, -0.075, 22.637], [6.887, 5.21, 24.596], [6.896, 6.584, 23.123], [3.393, -0.042, 24.592], [1.637, 2.446, 22.839], [8.645, -0.076, 22.632], [1.633, 5.173, 22.641], [9.649, 5.198, 15.928], [3.466, 0.227, 15.62], [3.422, 6.466, 20.998], [5.415, 8.732, 19.467], [-0.11, 5.206, 24.601], [1.648, 9.167, 24.224], [6.852, 0.78, 20.917], [8.638, 2.452, 22.831], [3.217, 8.395, 17.304], [9.374, 7.737, 15.045], [7.617, 5.234, 16.56], [6.06, 7.233, 13.335], [6.057, 9.805, 16.827], [0.709, 3.902, 14.091], [-0.265, 7.778, 17.768], [1.677, 7.051, 15.272], [8.976, 10.102, 16.209], [4.398, 7.975, 14.662], [-0.349, 1.989, 17.015], [7.066, 0.822, 13.196], [8.453, 0.88, 18.783], [1.368, 9.645, 14.163], [0.063, 6.073, 14.023], [4.964, 6.235, 18.856], [3.8, 3.563, 11.406], [6.14, 5.699, 14.93], [3.658, 5.541, 16.15], [8.355, 5.811, 18.791]]}, "run_times": ["melt and quench of 2 cells with the learned potential PET-MAD, 64 runs (164 atoms): 2,146 to 8,077 s each on 4 vCPUs (AMD EPYC, Intel Xeon).", "r²SCAN relaxation, 128 runs (164 atoms): 296 to 2,464 s each on 16 vCPUs (AMD EPYC, Intel Xeon).", "HSE06 single point, 4 runs (164 atoms): 992 to 1,272 s each on 16 vCPUs (Intel Xeon)."]}